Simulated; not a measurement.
{"formula": "In2ZrF11", "space_group": "Ibam", "property": "relaxed structure and formation energy", "method": {"name": "r²SCAN", "program": "dft", "known_error": "On oxides and halides in our tests, it missed measured formation enthalpies by 0.07 eV per atom and volumes by 1% on average. Its competing phases and elements may have used any of our builds. Put on one zero, their energies agreed within 0.13 meV per atom in nine of ten, but about one magnetic run in fifty ended in another state."}, "notes": ["The hull is built from a list of measured and predicted phases of these elements, in the same method. Most of those were relaxed by a learned potential and then loosely by DFT, which in a few left the potential's cell as it was.", "In our tests the cohesive energies of 22 transition metals missed by 0.4 eV per atom on average, and a compound carries its elements' errors in proportion.", "A label such as F1 counts that element's sites, in the structure's order.", "Our list of phases has no other structure of this formula, so none was compared.", "Where the moments lie on non-metals, the gap in r²SCAN can be far narrower than a hybrid functional's.", "r²SCAN can choose the wrong magnetic order, or give one to a crystal that really has none."], "caution": "Some of these results are doubtful; see the notes after them.", "structure": {"cell": {"a": 7.8, "b": 9.807, "c": 10.315}, "sites": [["In", "8j", 0.1659, 0.3049, 0], ["Zr", "4a", 0, 0, 0.25], ["F", "4d", 0.5, 0, 0], ["F", "8j", 0.1066, 0.6899, 0], ["F", "16k", 0.0978, 0.1665, 0.1453], ["F", "16k", 0.2089, 0.0734, 0.364]], "relaxed_in": "r²SCAN", "before_relaxation": {"source": "a calculated one from the Alexandria database", "space_group": "Ibam", "cell": {"a": 7.939, "b": 9.882, "c": 10.475}, "sites": [["In", "8j", 0.1636, 0.3074, 0], ["Zr", "4a", 0, 0, 0.25], ["F", "4d", 0.5, 0, 0], ["F", "8j", 0.1087, 0.6917, 0], ["F", "16k", 0.0964, 0.1671, 0.145], ["F", "16k", 0.2093, 0.0732, 0.363]]}}, "values": {"formation_energy_eV_per_atom": -2.972, "energy_above_hull_meV_per_atom": 81, "cohesive_energy_eV_per_atom": 4.41, "band_gap_eV": 1.35, "gap_is_direct": false, "least_direct_gap_eV": 1.38, "density_g_per_cm3": 4.46, "volume_Å3_per_atom": 14.09, "magnetic_order": "ferromagnetic", "kind_of_order_is_decided_in_this_method": false, "net_moment_μB_per_formula_unit": 1.0, "dimensions_of_bonding": 3, "is_polar": false, "nearest_neighbours_Å": {"F–F": 2.04, "In–F": 2.08, "Zr–F": 2.1}, "neighbours": {"In": "7 F at 2.08 to 2.31 Å", "Zr": "8 F (4 at 2.10 and 4 at 2.13 Å) [ZrF₈ square antiprism]", "F1": "2 F at 2.04 Å (180° apart) and 2 In at 2.31 Å", "F2": "1 F at 2.04 Å and 2 In at 2.10 and 2.13 Å", "F3": "1 In at 2.09 Å and 1 Zr at 2.10 Å (In–F–Zr 165°)", "F4": "1 In at 2.08 Å and 1 Zr at 2.13 Å (In–F–Zr 157°)"}, "lowest_mixture_of_other_formulas": [{"formula": "InF3", "space_group": "R-3c", "share_of_atoms": 0.476, "formation_energy_eV_per_atom": -2.804, "structure_is_from": "the Materials Project"}, {"formula": "InZr3F15", "space_group": "R-3c", "share_of_atoms": 0.452, "formation_energy_eV_per_atom": -3.79, "structure_is_from": "the Materials Project"}, {"formula": "F2", "space_group": "C2/c", "share_of_atoms": 0.071, "formation_energy_eV_per_atom": -0.048, "structure_is_from": "the Materials Project"}], "energy_above_that_mixture_meV_per_atom": 81}, "notes_on_the_results": {"notes": ["DFT reaches this structure both by itself and after a learned potential has taken the relaxation's first steps. No distortion of lower symmetry was looked for, except any that an order of spins or orbitals brings, so the crystal may be unstable against one.", "The lowest orders that were compared lie within 1 meV per magnetic atom of each other, so in this method the crystal would order only below about 10 K, if at all, unless other pairs of spins couple more strongly.", "Through its 7 F, In shares corners with 3 In and 4 Zr. Through its 8 F, Zr shares corners with 8 In.", "The formation energy is relative to tetragonal In, ω-Zr (lower in r²SCAN than its usual form) and F₂ molecules.", "The magnetic order is undecided, since the lowest states are too close to rank with confidence.", "The band gap is indirect, from the zone-boundary point k = (0, 0, 1) to a point near k = (0.06, 0.39, 0). Both edges of the gap belong to the minority spin. The least direct gap within one spin lies at the zone-boundary point k = (0, 0, 1). Here k is in the reciprocal axes of the conventional cell."]}, "run_times": {"relaxation_and_ground_state": ["The learned potential PET-MAD, first guess at the structure, which DFT may not use (28 atoms): 10 s on 4 vCPUs (AMD EPYC).", "r²SCAN single point, 5 runs (28 atoms): from 6 s (3×3×3 k-mesh, light settings) to 22 s (3×3×3 k-mesh, spin-polarised) on 4 vCPUs (AMD EPYC), summing to 75 s.", "r²SCAN single point, 8 runs (spin-polarised): from 7 s (28 atoms, 3×3×3 k-mesh, light settings) to 23 s (28 atoms, 96 k-points) on 16 vCPUs (AMD EPYC), summing to 2.0 min.", "r²SCAN relaxation, 2 runs (28 atoms, spin-polarised): 11 s (16 k-points, 6 steps) and 38 s (96 k-points, 9 steps) on 16 vCPUs (AMD EPYC).", "r²SCAN single point with band energies, 2 runs (28 atoms, 96 k-points, spin-polarised): 16 s (bands at 18 k-points) and 29 s (bands at 46 k-points) on 16 vCPUs (AMD EPYC).", "Together these used 62 vCPU-minutes."]}}